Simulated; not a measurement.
{"formula": "Tl2SnCl6", "space_group": "Fm-3m", "property": "electronic permittivity and Born charges", "method": {"name": "HSE06 perturbation theory, with the ions held, on the structure from r²SCAN+rVV10", "program": "dft", "known_error": "In our tests of HSE06 on 19 crystals without moments, the electronic permittivity was typically 2% from the measured one, and at worst 35% too low."}, "notes": ["The indices and the reflectance, at normal incidence, hold well below the gap and above the vibrations, and the polarisability is by Clausius and Mossotti's relation.", "Tensors have x along a and y in the plane of a and b, and a Born tensor is that of the atom at its site's listed position, with a row for each direction of the field.", "The structure's stability wasn't tested in HSE06.", "The values leave out spin–orbit coupling.", "The remaining notes are on the crystal's structure and ground state.", "Without spin–orbit coupling, the gap in r²SCAN+rVV10 of a halide of Tl or Pb is typically about 10% too narrow."], "structure": {"cell": {"a": 9.87}, "sites": [["Tl", "8c", 0.25, 0.25, 0.25], ["Sn", "4a", 0, 0, 0], ["Cl", "24e", 0.247, 0, 0]], "relaxed_in": "r²SCAN+rVV10", "starting_structure": "a measured one from the Crystallography Open Database"}, "values": {"electronic_permittivity": 3.64, "refractive_index": 1.91, "principal_refractive_indices": [1.909, 1.909, 1.909], "birefringence": 0.0, "reflectance_below_the_gap": 0.098, "electronic_polarisability_Å3_per_formula_unit": 26.9, "electronic_permittivity_tensor": [[3.64, 0, 0], [0, 3.64, 0], [0, 0, 3.64]], "born_charges_e": [{"site": "Tl", "mean": 1.85}, {"site": "Sn", "mean": 3.67}, {"site": "Cl", "mean": -1.23, "tensor": [[-1.49, 0, 0], [0, -1.1, 0], [0, 0, -1.1]]}]}, "measured": ["The measured refractive index is 1.886, on a powder (Swanson et al., NBS Circular 539, 1956).", "An index that is measured with visible or near-infrared light lies above its long-wavelength limit, and the more so the nearer the light is to the gap."], "ground_state": {"method": "r²SCAN+rVV10", "program": "dft", "energy_above_hull_meV_per_atom": 0, "magnetic_order": "none"}, "run_times": {"this_property": ["HSE06 single point (9 atoms, 16 k-points): 6 s on 16 vCPUs (AMD EPYC).", "HSE06 DFPT permittivity and Born charges with their ground state (9 atoms, 16 k-points, further k-points of its own for the field's response): 22 s on 16 vCPUs (AMD EPYC).", "Together these used 7.5 vCPU-minutes."]}}